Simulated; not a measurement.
{"formula": "Li2ScAsSe4", "space_group": "P2/m", "property": "orbital make-up of the electronic states", "method": {"name": "r²SCAN, with Löwdin's projections of the states", "program": "our DFT code", "known_error": "In our tests on 61 crystals, our DFT code and VASP agreed within 0.05 eV on a centre and 1 point on a share nine times in ten, but another choice of orbitals often changes a share by 10 to 60% of itself, and typically moves a centre by 0.1 eV, or by 0.3 for an early metal's d and 0.7 for a metal's p."}, "notes": ["Our DFT code projects the states on free atoms' orbitals, made orthogonal by Löwdin's method, and our own script averages over energy, so counts and shares are approximate.", "A shell's centre is the mean energy of the middle 80% of its filled states, over all its element's atoms, and its marks are the means around their 10% and 90% points. Its count includes its share of the bonds, so a formally empty shell has one too.", "Energies are from the valence-band top, and states are counted down to −17 eV. A shell may have gaps between its marks, so its centre is a mean and needn't be a level. Weight in a distant band can pull a mark far out, and the centre too.", "The shares of the highest filled and the lowest empty state are means over any states that are degenerate with them. Those within 0.3 eV can differ, since a flatter band nearby can outweigh that state.", "The rest of the states lies in shells that aren't named, such as most elements' outer s, or in no orbital, as between the atoms. Most metals' empty p shells aren't projected on, so their neighbours' counts and shares take in part of that weight.", "The d shell of Sc is wide enough to take in part of the neighbours' states, so its weight in the filled states can be too high.", "These states are calculated without spin–orbit coupling, which would split Se 4p.", "The remaining notes are on the crystal's structure and ground state.", "The gap in r²SCAN is typically 20 to 30% too narrow, by our tests."], "values": {"filled_shells": {"Sc 3d": {"electrons_per_atom": 1.6, "centre_eV": null, "lower_mark_eV": null, "upper_mark_eV": -1.1}, "As 4s": {"electrons_per_atom": 1.9, "centre_eV": -10.07, "lower_mark_eV": -14.3, "upper_mark_eV": -1.2}, "As 4p": {"electrons_per_atom": 2.6, "centre_eV": null, "lower_mark_eV": null, "upper_mark_eV": -2.5}, "Se 4p": {"electrons_per_atom": 4.8, "centre_eV": -2.47, "lower_mark_eV": -4.6, "upper_mark_eV": -0.9}}, "shares_within_0.3_eV_of_the_valence_band_top_percent": {"Se 4p": 77, "As 4s": 15, "Sc 3d": 5, "As 4p": 1, "the rest": 2}, "shares_within_0.3_eV_of_the_conduction_band_bottom_percent": {"As 4p": 47, "Sc 3d": 16, "Se 4p": 15, "the rest": 22}, "shares_of_the_highest_filled_state_percent": {"Se 4p": 83, "As 4s": 15, "the rest": 1}, "shares_of_the_lowest_empty_state_percent": {"As 4p": 59, "Se 4p": 10, "Sc 3d": 5, "the rest": 27}}, "structure": {"cell": {"a": 6.713, "b": 3.853, "c": 6.766, "beta": 109.2}, "sites": [["Li", "1a", 0, 0, 0], ["Li", "1e", 0.5, 0.5, 0], ["Sc", "1f", 0, 0.5, 0.5], ["As", "1g", 0.5, 0, 0.5], ["Se", "2m", 0.2489, 0, 0.7392], ["Se", "2n", 0.2539, 0.5, 0.2601]], "relaxed_in": "r²SCAN", "starting_structure": "a calculated one from the Alexandria database"}, "ground_state": {"method": "r²SCAN", "program": "our DFT code", "energy_above_hull_meV_per_atom": 40, "magnetic_order": "none"}, "notes_on_the_results": {"notes": ["Part of Sc 3d lies far down, among the s bands, which pull its lower mark down to −8.9 eV, and can pull its centre too, which comes out at −2.61 eV, so neither is given as a value.", "Part of As 4p lies far down, among the s bands, which pull its lower mark down to −11.1 eV, and can pull its centre too, which comes out at −4.72 eV, so neither is given as a value."]}, "run_times": {"this_property": ["Our DFT code, r²SCAN single point with density of states (8 atoms, 112 k-points, 1,215-point k-mesh for the density of states): 15 s on 16 vCPUs (Intel Xeon)."]}}